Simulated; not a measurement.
{"formula": "C11H11CuNO7", "space_group": "P-1", "property": "band gap", "method": {"name": "HSE06, without phonons or spin–orbit coupling", "program": "dft", "known_error": "In our tests on nine magnetic oxides of copper, HSE06's gap was always wider than the measured one, by 1.4 eV on average."}, "notes": ["Whether the gap is direct is judged in the zone of the magnetic cell, which is twice as large as the crystal's primitive cell and folds its bands.", "Excitations within a partly filled d shell can absorb light far below this gap.", "The remaining notes are on the crystal's structure and ground state.", "r²SCAN binds monovalent Cu in oxides too weakly against divalent Cu and the metal, by about 0.1 eV for each Cu atom in our test against measurement. So it makes Cu₂O unstable against CuO and Cu, though the real one is stable.", "r²SCAN+rVV10 can choose the wrong magnetic order, or give one to a crystal that really has none."], "caution": "The crystal's structure or ground state is in some doubt; see the notes after the results.", "values": {"band_gap_eV": 3.37, "gap_type": "indirect, but nearly direct", "least_direct_gap_eV": 3.38, "sizes_of_the_largest_moments_within_atomic_spheres_μB": {"Cu": 0.77}}, "structure": {"cell": {"a": 6.795, "b": 7.5, "c": 13.049, "alpha": 105.55, "beta": 88.67, "gamma": 116.72}, "sites": [["N", "2i", 0.2126, 0.3354, 0.2078], ["H", "2i", 0.0596, 0.7079, 0.4999], ["H", "2i", 0.1732, 0.5648, 0.0962], ["H", "2i", 0.1944, 0.5067, 0.9004], ["H", "2i", 0.1671, 0.8811, 0.4401], ["H", "2i", 0.243, 0.2093, 0.7929], ["H", "2i", 0.2748, 0.4973, 0.6906], ["H", "2i", 0.2984, 0.7197, 0.6969], ["H", "2i", 0.2861, 0.9705, 0.8794], ["H", "2i", 0.3247, 0.2436, 0.5578], ["H", "2i", 0.3308, 0.8864, 0.0452], ["H", "2i", 0.4009, 0.192, 0.6518], ["Cu", "2i", 0.1588, 0.5515, 0.3206], ["C", "2i", 0.2126, 0.4048, 0.9406], ["C", "2i", 0.202, 0.4386, 0.0487], ["C", "2i", 0.2425, 0.2352, 0.8786], ["C", "2i", 0.2285, 0.3071, 0.1008], ["C", "2i", 0.1959, 0.2362, 0.3693], ["C", "2i", 0.267, 0.1038, 0.9265], ["C", "2i", 0.2661, 0.139, 0.0385], ["C", "2i", 0.2412, 0.2101, 0.2545], ["C", "2i", 0.3009, 0.014, 0.0912], ["C", "2i", 0.296, 0.0526, 0.2], ["C", "2i", 0.3452, 0.9241, 0.2564], ["O", "2i", 0.2141, 0.5943, 0.7193], ["O", "2i", 0.1334, 0.3749, 0.4095], ["O", "2i", 0.1758, 0.7636, 0.4544], ["O", "2i", 0.1816, 0.7452, 0.2453], ["O", "2i", 0.2127, 0.1223, 0.4182], ["O", "2i", 0.3796, 0.3012, 0.6338], ["O", "2i", 0.4651, 0.0073, 0.6993]], "relaxed_in": "r²SCAN+rVV10", "starting_structure": "a measured one from the Crystallography Open Database"}, "ground_state": {"method": "r²SCAN+rVV10", "program": "dft", "energy_above_hull_meV_per_atom": 163, "band_gap_eV": 1.85, "magnetic_order": "antiferromagnetic"}, "notes_on_the_results": {"notes": ["The remaining notes are on the crystal's structure and ground state.", "The crystal's relaxation moved far from the starting structure.", "Its volume ends 6% smaller than in the measured structure from which it began. The calculation leaves out thermal and zero-point expansion."]}, "run_times": {"this_property": ["HSE06 single point with band energies (124 atoms, 6 k-points, bands at 3 k-points, spin-polarised): 1.9 min on 32 vCPUs (AMD EPYC)."]}}